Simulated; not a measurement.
{"material": "amorphous SiO₂/largely crystalline HfO₂ with an oxide layer of 75% Nb and 25% Mg", "family": "dipole layers between amorphous silica and largely crystalline hafnia", "design": {"dopant": "Mg", "codopant": "Nb", "share": 75}, "added_cations_1e14_per_cm2": {"Mg": 1.81, "Nb": 5.44}, "method": "Learned potentials made this structure. NEP89 quenched the two films, and PET-MAD relaxed them, and then, with every mass set to 25 u, melted the middle of the stack at 5000 K, held it at 3200 K for 4.5 ps, cooled it to 1400 K in 9 ps and then to 100 K, and relaxed it. r²SCAN at 500 eV (PAW, Γ point, dipole correction) then relaxed it for up to 12 steps, towards 0.12 eV/Å. Atoms tagged 0 stayed where the potentials put them, and those tagged 2 moved as one body. The undoped stacks' and crystalline oxides' values were calculated beforehand in the DFT code, with the same PAW files. A threshold shift is the vacuum step of a blank, which is the same stack with a layer of HfO₂, less this stack's.", "check_against_measurements": "This method missed its check: for six elements, differences between mean shifts were 0.32 V off, where 0.25 was allowed and predicting no change gives 0.44. That supports a large change's direction, and not its size. The other quantities are unchecked. No measured shift was compared for Nb.", "limits": "There is no silicon channel, gate metal or fixed charge, and the layer was put at the interface by hand. The potentials have no explicit long-range electrostatics. PET-MAD's energies favour large dipoles more than r²SCAN's do, so it probably exaggerates differences between layers. The slab's free faces can set its gap. The melt's height is fixed by an assumed volume for each oxide, which the added thickness mostly repeats.", "note": "This is one small glass. Its step scatters from glass to glass by 0.6 to 1.2 V, depending on the layer, so only the mean of many is a prediction. A state's shares are as the DFT code divides it among the atoms, and another division would give other shares.", "zero_of_the_shifts": "The blank only adds HfO₂ to HfO₂, which should shift nothing, yet its vacuum step lies 0.26 ± 0.05 V from that of the stack with no layer, for an unknown cause. So the zero of these shifts is unsure by about that much, and those from the blank were mostly more negative than the measured ones. This layer's mean shift is negative from the blank and positive from the stack with no layer, so the calculation doesn't show which way it moves a threshold.", "threshold_shift_of_all_cells_V": {"mean": -0.23, "standard_error": 0.07, "cells": 128, "mean_from_the_stack_with_no_layer": 0.035}, "r2SCAN": {"vacuum_step_hafnia_less_silica_eV": -0.598, "slab_gap_eV": 2.745, "highest_filled_state_shares": {"Si": 0.0, "O": 0.95, "Hf": 0.04, "Nb": 0.01, "Mg": 0.0}, "lowest_empty_state_shares": {"Si": 0.01, "O": 0.31, "Hf": 0.01, "Nb": 0.66, "Mg": 0.0}, "threshold_shift_V": -0.807, "largest_force_left_eV_per_angstrom": 0.095, "dopants": {"Mg": {"effective_coordination_number": 4.79, "oxygen_bond_angstrom": 2.03, "share_of_its_oxygens_on_Si": 0.2, "share_of_its_oxygens_on_Hf": 0.6}, "Nb": {"effective_coordination_number": 4.61, "oxygen_bond_angstrom": 1.922, "share_of_its_oxygens_on_Si": 0.2, "share_of_its_oxygens_on_Hf": 0.6}}, "Si_O_Si_bridges": 44, "oxygens_on_one_Si": 8, "O_O_bonds": 0}, "structure_from_the_learned_potentials": {"cell_angstrom": [10.5, 10.5, 29.0], "elements": "Si O Si O O Si Si O Si O O O O Si O Si O O O O Si O Si O O Si Si Si O O O O Si O O Si O O O Si O O O Si O Si O O O O O O O Si Si O O O O O O O Si Si Si O Si O O Si O O O Hf O O O Hf Hf O Hf O O O O O O O O O O Hf O O O Hf O O O Hf O O O O O Hf O O O Hf O Hf O Hf Hf O Hf O O O O O Hf Hf O Hf Hf O O O Hf O Hf Hf O O Hf O O O Hf O Hf Hf O O O O O O O Nb Nb O O Nb Mg O O O O O Nb Nb O O Mg Nb O", "tags": "0000110001101111111110100001111010101101010011010100110011100000000011001221112122121221222111111121221122212212212212111222111122122112212221111111111111111111111111111", "positions_angstrom": [[4.75, 7.036, 8.472], [2.42, 5.132, 5.726], [0.911, 1.338, 5.991], [9.968, 1.146, 5.222], [7.828, 0.526, 11.81], [7.38, 5.703, 9.129], [4.015, 5.354, 6.103], [6.361, 6.863, 8.682], [9.177, 10.267, 5.655], [10.08, 7.899, 9.395], [2.878, 1.98, 12.187], [8.077, 5.046, 7.824], [0.984, 3.992, 12.304], [3.593, 0.461, 12.319], [6.803, 4.46, 9.998], [9.426, 7.401, 10.765], [2.638, 4.045, 10.315], [8.203, 6.5, 10.273], [4.459, 0.218, 9.034], [2.06, 8.979, 9.07], [1.589, 4.682, 9.234], [4.184, 5.686, 7.712], [3.546, 9.443, 9.649], [8.884, 2.545, 7.936], [4.571, 6.675, 5.315], [6.017, 2.934, 6.078], [1.333, 4.062, 6.319], [6.507, 1.353, 11.441], [10.314, 6.365, 11.654], [3.406, 10.117, 13.723], [0.994, 8.301, 13.196], [9.097, 10.41, 7.295], [7.305, 7.948, 15.02], [2.568, 8.235, 5.334], [3.116, 9.98, 11.132], [8.727, 3.839, 6.963], [9.17, 6.202, 18.19], [6.646, 1.412, 9.811], [7.56, 3.459, 5.874], [10.29, 4.727, 11.468], [10.188, 4.301, 6.326], [6.584, 2.847, 12.031], [1.618, 2.688, 5.485], [0.97, 7.788, 8.687], [1.642, 6.304, 8.958], [9.239, 0.002, 11.233], [4.386, 8.223, 7.411], [0.102, 4.42, 9.884], [6.209, 0.022, 7.33], [9.633, 0.644, 9.773], [0.701, 8.116, 7.153], [10.209, 9.089, 5.134], [3.601, 4.538, 12.666], [2.533, 3.566, 11.897], [6.171, 10.5, 5.7], [0.667, 1.459, 7.59], [8.805, 4.198, 11.84], [6.235, 1.118, 15.793], [4.269, 7.913, 9.79], [5.818, 1.536, 5.239], [7.659, 10.104, 5.124], [1.819, 3.884, 7.841], [4.148, 8.184, 5.789], [5.887, 1.155, 8.44], [1.2, 8.951, 5.848], [4.926, 4.071, 5.686], [9.696, 1.158, 8.181], [5.078, 9.391, 5.199], [6.316, 9.19, 15.186], [7.199, 4.258, 11.564], [1.77, 10.483, 5.86], [5.759, 2.565, 7.649], [3.634, 3.953, 17.012], [4.275, 2.53, 23.451], [0.275, 9.534, 21.863], [1.33, 4.463, 20.2], [4.14, 4.409, 20.15], [8.012, 7.928, 18.581], [6.941, 7.78, 22.348], [1.548, 7.565, 20.135], [4.278, 6.029, 23.45], [3.132, 0.781, 23.873], [6.755, 0.85, 20.271], [5.574, 7.778, 23.821], [9.431, 7.918, 20.052], [0.277, 6.032, 21.863], [5.526, 9.533, 21.864], [5.153, 4.121, 14.81], [0.322, 4.28, 23.818], [8.051, 2.53, 22.06], [8.054, 6.03, 22.058], [5.345, 2.856, 16.467], [9.075, 9.614, 18.076], [3.746, 1.397, 16.146], [4.154, 0.495, 20.155], [2.58, 7.994, 18.221], [9.042, 10.397, 15.421], [9.405, 1.13, 19.835], [8.382, 4.28, 23.871], [5.582, 5.873, 19.738], [5.523, 2.531, 21.864], [3.134, 7.781, 23.872], [6.668, 6.431, 14.917], [8.549, 8.213, 13.958], [0.272, 2.529, 21.86], [9.527, 2.529, 23.447], [3.131, 4.281, 23.875], [1.346, 0.711, 20.311], [5.573, 4.279, 23.82], [9.53, 9.529, 23.451], [3.947, 6.347, 18.589], [9.526, 6.029, 23.448], [0.325, 0.781, 23.82], [2.761, 4.729, 18.687], [1.69, 4.28, 22.347], [2.804, 9.531, 22.061], [0.519, 2.448, 19.503], [5.526, 6.03, 21.863], [1.144, 9.334, 18.229], [0.972, 3.953, 17.68], [5.682, 2.427, 18.44], [8.384, 0.782, 23.875], [4.277, 9.53, 23.449], [6.94, 0.78, 22.349], [9.388, 3.684, 19.436], [10.416, 9.824, 19.776], [7.839, 5.605, 16.622], [1.408, 6.277, 17.918], [2.801, 2.531, 22.062], [2.804, 6.029, 22.061], [2.182, 2.387, 16.779], [5.574, 0.782, 23.822], [1.69, 0.78, 22.346], [0.066, 6.177, 19.698], [4.121, 8.727, 19.201], [8.052, 9.531, 22.067], [1.692, 7.78, 22.346], [6.513, 9.592, 18.111], [8.383, 7.778, 23.874], [0.324, 7.782, 23.819], [6.939, 4.28, 22.346], [6.778, 4.222, 20.202], [4.517, 2.413, 19.995], [7.838, 2.461, 19.356], [0.653, 1.43, 17.594], [0.912, 9.525, 15.239], [10.237, 0.25, 12.514], [3.214, 8.654, 16.237], [3.95, 7.093, 13.902], [1.498, 3.609, 15.233], [2.714, 2.564, 18.926], [10.088, 9.368, 13.859], [7.581, 0.07, 16.648], [6.632, 6.343, 18.106], [9.576, 5.176, 15.595], [5.489, 9.748, 19.81], [0.065, 10.229, 16.847], [9.104, 8.855, 11.407], [6.391, 5.399, 12.4], [5.201, 0.697, 12.09], [8.09, 1.542, 17.563], [7.047, 3.878, 16.743], [2.458, 8.189, 14.549], [4.964, 5.463, 13.65], [8.087, 7.807, 16.453], [1.632, 6.618, 15.231], [4.638, 10.294, 15.354], [0.814, 5.087, 16.092], [6.577, 7.854, 20.201]]}, "structure_after_r2SCAN": {"cell_angstrom": [10.5, 10.5, 29.0], "elements": "Si O Si O O Si Si O Si O O O O Si O Si O O O O Si O Si O O Si Si Si O O O O Si O O Si O O O Si O O O Si O Si O O O O O O O Si Si O O O O O O O Si Si Si O Si O O Si O O O Hf O O O Hf Hf O Hf O O O O O O O O O O Hf O O O Hf O O O Hf O O O O O Hf O O O Hf O Hf O Hf Hf O Hf O O O O O Hf Hf O Hf Hf O O O Hf O Hf Hf O O Hf O O O Hf O Hf Hf O O O O O O O Nb Nb O O Nb Mg O O O O O Nb Nb O O Mg Nb O", "tags": "0000110001101111111110100001111010101101010011010100110011100000000011001221112122121221222111111121221122212212212212111222111122122112212221111111111111111111111111111", "positions_angstrom": [[4.75, 7.036, 8.472], [2.42, 5.132, 5.726], [0.911, 1.338, 5.991], [9.968, 1.146, 5.222], [7.851, 0.538, 11.788], [7.394, 5.713, 9.13], [4.015, 5.354, 6.103], [6.361, 6.863, 8.682], [9.177, 10.267, 5.655], [10.07, 7.876, 9.358], [2.977, 2.144, 12.139], [8.077, 5.046, 7.824], [1.092, 4.12, 12.285], [3.638, 0.616, 12.251], [6.855, 4.466, 10.01], [9.433, 7.442, 10.755], [2.721, 4.138, 10.268], [8.22, 6.523, 10.262], [4.463, 0.235, 9.02], [2.051, 8.991, 9.087], [1.628, 4.719, 9.216], [4.184, 5.686, 7.712], [3.54, 9.473, 9.654], [8.884, 2.545, 7.936], [4.571, 6.675, 5.315], [6.017, 2.934, 6.078], [1.333, 4.062, 6.319], [6.569, 1.415, 11.414], [10.344, 6.442, 11.658], [3.463, 10.352, 13.688], [1.106, 8.532, 13.152], [9.097, 10.41, 7.295], [7.375, 8.294, 14.926], [2.568, 8.235, 5.334], [3.125, 10.082, 11.115], [8.727, 3.839, 6.963], [9.301, 6.629, 18.078], [6.676, 1.441, 9.784], [7.56, 3.459, 5.874], [10.36, 4.804, 11.472], [10.188, 4.301, 6.326], [6.68, 2.893, 12.039], [1.618, 2.688, 5.485], [0.97, 7.788, 8.687], [1.683, 6.33, 8.919], [9.263, 0.045, 11.204], [4.386, 8.223, 7.411], [0.152, 4.477, 9.887], [6.209, 0.022, 7.33], [9.649, 0.676, 9.751], [0.701, 8.116, 7.153], [10.209, 9.089, 5.134], [3.712, 4.739, 12.585], [2.645, 3.734, 11.867], [6.171, 10.5, 5.7], [0.667, 1.459, 7.59], [8.889, 4.244, 11.846], [6.327, 1.474, 15.706], [4.269, 7.937, 9.782], [5.818, 1.536, 5.239], [7.659, 10.104, 5.124], [1.819, 3.884, 7.841], [4.148, 8.184, 5.789], [5.887, 1.155, 8.44], [1.2, 8.951, 5.848], [4.926, 4.071, 5.686], [9.696, 1.158, 8.181], [5.078, 9.391, 5.199], [6.411, 9.556, 15.037], [7.283, 4.31, 11.576], [1.77, 10.483, 5.86], [5.759, 2.565, 7.649], [3.763, 4.326, 16.963], [4.378, 2.961, 23.356], [0.377, 9.965, 21.768], [1.437, 4.89, 20.115], [4.249, 4.836, 20.068], [8.126, 8.332, 18.495], [7.044, 8.211, 22.253], [1.673, 7.995, 20.038], [4.38, 6.46, 23.355], [3.234, 1.212, 23.778], [6.872, 1.257, 20.166], [5.677, 8.21, 23.726], [9.539, 8.339, 19.963], [0.38, 6.463, 21.768], [5.628, 9.964, 21.77], [5.23, 4.487, 14.785], [0.425, 4.711, 23.723], [8.154, 2.961, 21.964], [8.156, 6.462, 21.963], [5.468, 3.204, 16.421], [9.191, 10.007, 17.97], [3.848, 1.755, 16.083], [4.274, 0.918, 20.126], [2.698, 8.404, 18.111], [9.175, 10.716, 15.31], [9.507, 1.546, 19.724], [8.484, 4.711, 23.776], [5.692, 6.288, 19.656], [5.625, 2.962, 21.769], [3.236, 8.212, 23.777], [6.749, 6.774, 14.824], [8.652, 8.485, 13.887], [0.374, 2.96, 21.765], [9.629, 2.96, 23.352], [3.233, 4.712, 23.78], [1.454, 1.131, 20.209], [5.675, 4.71, 23.725], [9.632, 9.96, 23.356], [4.061, 6.78, 18.519], [9.629, 6.46, 23.353], [0.428, 1.212, 23.725], [2.88, 5.148, 18.605], [1.793, 4.712, 22.252], [2.906, 9.962, 21.966], [0.62, 2.877, 19.414], [5.628, 6.461, 21.768], [1.269, 9.739, 18.135], [1.085, 4.343, 17.626], [5.784, 2.807, 18.374], [8.486, 1.213, 23.78], [4.38, 9.962, 23.354], [7.043, 1.211, 22.254], [9.482, 4.093, 19.304], [10.536, 10.25, 19.678], [7.924, 5.987, 16.531], [1.521, 6.676, 17.836], [2.903, 2.962, 21.967], [2.907, 6.46, 21.966], [2.303, 2.779, 16.711], [5.676, 1.213, 23.727], [1.792, 1.211, 22.251], [0.186, 6.616, 19.605], [4.245, 9.204, 19.028], [8.155, 9.962, 21.972], [1.794, 8.211, 22.252], [6.625, 10.015, 18.001], [8.486, 8.209, 23.779], [0.427, 8.213, 23.724], [7.042, 4.711, 22.252], [6.878, 4.632, 20.105], [4.601, 2.839, 19.924], [7.946, 2.868, 19.227], [0.764, 1.823, 17.5], [1.028, 9.774, 15.202], [10.303, 0.394, 12.414], [3.38, 9.009, 16.141], [4.07, 7.384, 13.779], [1.601, 4.006, 15.178], [2.816, 2.974, 18.858], [10.202, 9.601, 13.84], [7.697, 0.435, 16.543], [6.767, 6.723, 18.037], [9.662, 5.558, 15.509], [5.603, 10.183, 19.726], [0.186, 10.617, 16.755], [9.142, 8.912, 11.345], [6.52, 5.505, 12.37], [5.239, 0.778, 12.012], [8.214, 1.916, 17.433], [7.167, 4.248, 16.685], [2.6, 8.491, 14.477], [5.055, 5.741, 13.552], [8.144, 8.208, 16.366], [1.802, 6.946, 15.217], [4.73, 10.626, 15.321], [0.889, 5.462, 16.052], [6.671, 8.285, 20.1]]}, "run_times": ["melt and quench of 2 cells with the learned potential PET-MAD, 64 runs (169 atoms): 3,470 to 7,090 s each on 4 vCPUs (AMD EPYC, Intel Xeon).", "r²SCAN relaxation, 128 runs (169 atoms): 114 to 1,054 s each on 16 vCPUs (AMD EPYC, Intel Xeon).", "HSE06 single point, 4 runs (169 atoms): 475 to 845 s each on 16 vCPUs (AMD EPYC, Intel Xeon)."]}